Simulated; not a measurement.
{"formula": "Be5Te3Se2", "space_group": "I-4m2", "property": "point defect", "of": {"defect": "F on Te's site", "site": ["Te", "4f", 0, 0.5, 0.6437]}, "method": {"name": "HSE06 supercell at one k-point, with the atoms held where r²SCAN left them after a search in PBEsol, and corrected for its size", "program": "VASP 6.6.1, with our DFT code for the band gap and the permittivities, and pydefect 0.10.1 for the correction"}, "notes": ["Only the nearest neighbours are listed, so longer bonds may be left out.", "The remaining notes are on the crystal's structure and ground state.", "The gap in r²SCAN is typically 20 to 30% too narrow, by our tests.", "With spin–orbit coupling a gap in r²SCAN is usually too narrow, so it needn't be nearer the real one than the gap without."], "caution": "Some of these results are doubtful; see the notes after them.", "values": {"host_band_gap_eV": 2.66, "stable_charges": [1, -1], "further_charges_may_be_stable": true, "transition_levels": [{"charges": "+1/-1", "above_valence_band_eV": 1.87, "below_conduction_band_eV": 0.79}]}, "structure": {"cell": {"a": 3.871, "c": 27.197}, "sites": [["Be", "2a", 0, 0, 0], ["Be", "4e", 0, 0, 0.1968], ["Be", "4e", 0, 0, 0.4098], ["Te", "2c", 0, 0.5, 0.25], ["Te", "4f", 0, 0.5, 0.6437], ["Se", "4f", 0, 0.5, 0.0451]], "relaxed_in": "r²SCAN", "starting_structure": "a calculated one, made by putting other elements into a structure from the Materials Project or the Crystallography Open Database and relaxing it with the learned potential PET-OMat"}, "ground_state": {"method": "r²SCAN", "program": "our DFT code", "energy_above_hull_meV_per_atom": 34, "magnetic_order": "none"}, "notes_on_the_results": {"notes": ["Charges from +1 to −1 were calculated, in a supercell of 90 atoms whose images lie 11.6 Å apart. There, at one mean-value k-point, away from Γ, VASP relaxed 13 defect structures with PBEsol, and then, with r²SCAN, the best at each charge that the defect held. A relaxation stops, often at its first step in the second functional, once it is predicted to gain under 4 meV more in the first or 8 meV in the second, and that gain is counted. One that runs out of steps may have up to 50 meV left. The size correction (after Kumagai and Oba) uses a static permittivity of 8.0 to 8.2 by axis. Of two sites it is on the one that is lowest at a charge of +1, by 0.21 eV in PBEsol. Its other charges were started only there, and on another site its levels may differ.", "VASP then ran HSE06 on three of the defect's structures and on the perfect cell, with the atoms held. Those are the states that were stable in r²SCAN or might become so, and the hybrid hasn't tested any other charge. The valence-band top is the perfect cell's highest level, moved by r²SCAN's step from its k-point to the true top, and the gap of 2.7 eV is HSE06's by our DFT code. These values leave out spin–orbit coupling, which narrows the ground state's gap by 0.27 eV.", "As the Fermi level rises through the gap, the defect's charge goes from +1 to −1. (+1/−1) lies 1.87 eV above the valence-band top and 0.79 eV below the conduction-band bottom. It takes more than one electron at once, but there the charge 0 lies 0.00 eV higher, so near that a negative U isn't shown.", "Counting from the valence-band top, the study from r²SCAN's energies, in the same gap, has (+1/0) at 1.78 eV; (0/−1) at 1.88 eV.", "At a charge of +1, it has 2 Be at 1.62 Å, where Te had 4 Be at 2.42 Å (of which 2 Be are now 3.66 Å away), and lies 1.1 Å off the site. At a charge of −1, it has 2 Be at 1.59 Å, where Te had 4 Be at 2.42 Å (of which 2 Be are now 3.11 Å away), and lies 1.3 Å off the site, and 2 Be atoms have moved 0.8 Å off their sites.", "HSE06 often makes so wide a gap too narrow, by a few tenths of an eV or, in the widest, by over 2 eV, so levels may lie further from one edge or both than is given, and one just inside the true gap may be missed."], "on_the_method": {"known_error": "Twenty donors' levels were 0.13 eV from measured ones on average, but the eight deeper than 0.1 eV were 0.3 off and the worst 1.2."}}, "run_times": {"this_property": ["Our DFT code, r²SCAN single point (10 atoms, 49 k-points): 9 s on 4 vCPUs (AMD EPYC).", "Our DFT code, HSE06 single point with band energies (10 atoms, 49 k-points, bands at 3 k-points): 67 s on 16 vCPUs (AMD EPYC).", "Our DFT code, r²SCAN single point with band energies (10 atoms, 144 k-points, bands at 4 k-points): 11 s on 4 vCPUs (AMD EPYC).", "Our DFT code, r²SCAN DFPT Γ-point phonons, permittivity and Born charges with their ground state (10 atoms, 81 k-points, further k-points of its own for the field's response): 34 s on 16 vCPUs (AMD EPYC).", "pydefect, finite-size charge corrections, 13 runs: 2 to 4 s each on 4 vCPUs, summing to 35 s.", "Its runs, timed or not, include those on the perfect crystal, and the semilocal search for the defect's structures."]}}